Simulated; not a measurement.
{"formula": "LaNiN3", "space_group": "Cmmm", "property": "band gap", "method": {"name": "HSE06, without phonons or spin–orbit coupling", "program": "dft", "known_error": "In our tests HSE06 closed several narrow gaps, of up to 0.3 eV, and an optical one of 0.75 eV. A zero can also be false where the real crystal has a lower symmetry."}, "notes": ["The calculation keeps the crystal's symmetry, so it could miss a gap that needs orbitals or charges to order, or atoms to pair."], "caution": "The crystal's structure or ground state is in some doubt; see the notes after the results.", "structure": {"cell": {"a": 5.642, "b": 13.437, "c": 3.45}, "sites": [["La", "4i", 0, 0.1619, 0], ["Ni", "4j", 0, 0.3572, 0.5], ["N", "4f", 0.25, 0.25, 0.5], ["N", "8q", 0.2304, 0.4548, 0.5]], "relaxed_in": "r²SCAN", "starting_structure": "a calculated one from the Alexandria database"}, "values": {"band_gap_eV": 0.0}, "ground_state": {"method": "r²SCAN", "program": "dft", "energy_above_hull_meV_per_atom": 36, "band_gap_eV": 0.0, "magnetic_order": "none"}, "notes_on_the_results": {"notes": ["The remaining notes are on the crystal's structure and ground state.", "The ground state's bands, in r²SCAN, touch or overlap only slightly, and that functional can close a real gap."]}, "run_times": {"this_property": ["HSE06 single point with band energies (10 atoms, 140 k-points, bands at 14 k-points): 59 s on 16 vCPUs (Intel Xeon).", "HSE06 single point (10 atoms, 140 k-points): 25 s on 16 vCPUs (Intel Xeon).", "Together these used 22 vCPU-minutes."]}}